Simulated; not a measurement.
{"film": "amorphous In–Ga oxide (In:Ga = 1:2)", "defect": "one added H", "series": "Added H atoms in amorphous In–Ga oxide (In:Ga = 1:2), from site to site", "method": "Plane-wave PAW DFT in our DFT code, at the one k-point (¼, ¼, ¼) and at the film's own fixed lattice. r²SCAN found the structures, with the middle of a smooth cutoff at 330 eV in the searches and then at 540 eV. HSE06, DD-PBE0 and HISS are single points at those structures, at 510 eV. DD-PBE0 has 1/ε∞ = 0.284 of exact exchange, by the film's calculated ε∞, and HISS is a double range-separated hybrid. An even number of electrons was relaxed without spin, and then tested for a lower magnetic state in r²SCAN, but in the hybrids only at saddles with a narrow gap. \"HSE06, relaxed\" is no single point, but has each structure converged again in HSE06. At each charge DFT relaxed starting structures about the site, and for a full shell that stayed there a learned potential proposed more. The lowest form at the site was taken, which needn't be the lowest in the cell. Where hops were searched, it then settled, step by step, into any lower minimum that it reaches with its electrons kept, either over less than 0.2 eV or, if that minimum is no hop away, by a way no higher than its lowest hop. Values are for the settled form unless they say otherwise. H was searched throughout one sphere, of radius 3.5 Å about an O, so its forms lie at different places. At +1 it's a hydroxyl. At −1 it was searched as H⁻ on metal, and separately as a hydroxyl beside two electrons that metals trap within 4.2 Å of the H, and a level takes the lower of those in each method unless it says otherwise. That second search mostly began by drawing two metals together as the O between them made way. It had no learned potential, hops or settling, so how fast its form arises is unknown, and charge 0 wasn't started from it. A hop moves an O or H by over 1.5 Å to another site, or changes what an H is bonded to. It keeps any trapped electrons at every minimum and saddle on its way, and in r²SCAN has a barrier back of at least 0.15 eV. Its barrier is r²SCAN's highest saddle over the start, with no zero-point energy or correction for images. Where it has several, those within 0.1 eV of that one were tested too, and some lower ones, as where its prefactor is large. Its rate adds the waiting time over any of them that lengthens the wait by a quarter or more in some method. An untested one may still be the slowest. A rate is along that one way, and counts no time in any minimum but the start. A hop's end may fall further. A single hop may be undone, so these aren't the activation energies of diffusion. Climbing-image nudged elastic bands (NEBs) ran towards the likeliest neighbouring minima. A saddle was sought at each hump, and any that converged was relaxed down both sides, until saddles, or NEBs with no hump, joined the two ends, or a few rounds had run. The lowest hops found are given, with each sort of end in turn. Rates are from harmonic transition-state theory with quantum modes and no thermal expansion, times Skodje and Truhlar's tunnelling factor for a parabolic barrier. A prefactor is one saddle's rate divided by exp(−barrier/kT), so it includes the zero-point energy, which the barrier leaves out. Every method's rate has r²SCAN's prefactor, in which any other mode within 15 cm⁻¹ of zero counts as 15. The modes are the whole cell's, at the lower cutoff. Structures and charges are r²SCAN's. In, Ga and Zn count as bonded to O within 2.65, 2.35 and 2.5 Å, and to H within 2.45, 2.2 and 2.25. A bond to O is broken or made if it passes that by 0.15 Å on both sides. Coordinates are in Å from the O, the vacant site, the H or the middle of two H.", "film's_making": "The film is modelled by 8 cubic, periodic and stoichiometric cells of 180 atoms, with no surface and no hydrogen of their own. A learned potential cooled each from a melt, at 10 K/ps from 1,900 to 700 K, at no pressure. r²SCAN relaxed the cells to zero pressure, though a cube keeps a shear stress of about 1 GPa, and aged them: it put a vacancy (neutral, and +2) or a proton at each O, or a hydride beside each metal atom, relaxed, undid that and relaxed again, and kept any form that was over 0.04 eV lower with no O–O or metal–metal bond. A wider search can still find lower ones. A sputtered or ALD film isn't made so, and its structure may differ.", "known_errors": "At 34 sites r²SCAN's search was repeated with twice the effort and another seed. Of their 50 lowest barriers, 37 stayed within 0.05 eV. The rest moved by a median of 24%, and three several-fold, mostly as the defect began in another form. At the full cutoff and with opposite finite differences, 12 hops' r²SCAN prefactors moved by 0.08 of a decade (root mean square; 20%), but the harmonic approximation itself wasn't tested. Converged again in cells eight times as large, in r²SCAN at the lower cutoff, 61 barriers moved by 0.10 eV (root mean square; 12% of their mean), and most where the defect rearranges the film widely. Nine more had saddles whose filled level lay over r²SCAN's conduction edge or within 0.3 eV of it, and at least four of those ionised. Even with their electrons kept at the defect, the nine fell by 25% on average (17% in HSE06 at those structures), and two by over 75%. At the same structures, 31 r²SCAN barriers differed in VASP by 0.05 eV (root mean square; 6%). Against the RPA at the same structures, 36 barriers of defects with H were on average 12% lower in r²SCAN, and 7 to 8% in HSE06 and DD-PBE0, while HISS's scattered by 12%. For 24 of bare vacancies, the root mean square difference was 5% in HSE06 and DD-PBE0, 10% in r²SCAN and 14% in HISS. ", "lab_check": "We found no measurement of single hops in a film, or of H⁻'s, so only H⁺'s long-range diffusion was tested. For H⁺ in crystalline In₂O₃, HSE06's diffusivity at 450 °C was 6 times the measured one, within our bar of 30 times, but its activation energy was 44% (0.21 eV) too high, which misses our bar of 25%. In amorphous InGaZnO₄, HSE06's diffusivity (a geometric mean of eight cells) was off from four measured ones by a factor of 12 (from the logarithms' root mean square), within the bar of 30, being about 12 times too low at 100 °C and 19 times too high at 400. Its activation energy was 54% (0.44 eV) over the slope through those four, which misses the bar of 25%, and the other methods' were 46 to 68% over. The search was widened after the first comparison, in which HSE06 had a factor of 14 and 61%. The four are from one study, by way of a later paper's figure, of films rich in H whose ratio we took to be 1:1:1, and don't lie on one line: deuterium's slope up to 200 °C is 0.89 eV, and H's from 300 °C is 1.29. In crystalline ZnO, where we set no bar as measured slopes disagree, HSE06's diffusivity at 300 °C was about 85 times two measured ones, which traps may lower. Models of films' anneals and transistors' drift that were built on like calculations have missed their tests against measurements.", "cell": {"atoms": "In24 Ga48 O108", "side_Å": 13.18, "film's_density_g/cm³": 5.82}, "site": "cell 8, site 95, an O that was chosen at random, apart from its cell's others", "charges": [{"charge": "+1", "start": {"hydrogen_is": "a hydroxyl", "hydrogen": [{"nearest_O_Å": 0.973, "next_O_Å": 2.23, "between_those_O_Å": 3.05, "nearest_O's_metals": "Ga at 1.86 Å (5 O), In at 2.28 Å (5 O)", "Bader_charge_e": 0.61}]}, "search": "19 relaxations at neighbouring places, 14 NEBs and 13 saddles", "hops": [{"hop": "the proton moves to another O", "saddles_on_the_way": 2, "at_the_highest": "a rearrangement on the way", "H_moves_Å": [1.83], "film's_change": {"furthest_move": "In by 1.06 Å", "move_over_0.5_Å": "1 In and 1 O", "bonds_broken": "1 In–O", "bonds_made": "1 In–O"}, "saddle": {"its_unstable_mode_moves_most": "In", "hydrogen": [{"nearest_O_Å": 0.992, "next_O_Å": 1.9, "between_those_O_Å": 2.73, "nearest_O's_metals": "Ga at 1.92 Å (4 O), Ga at 2.08 Å (5 O), In at 2.31 Å (5 O)", "Bader_charge_e": 0.64}], "atoms_within_3.5_Å_of_the_moving_H_xyz": "H 0.00 0.00 0.00; O -0.43 -0.43 0.78; O 0.38 -0.35 -1.82; O -1.93 1.36 -0.23; Ga 0.62 -1.92 1.37; In -2.18 -1.10 -0.57; Ga -1.81 0.91 1.58; O 0.88 2.43 0.02; Ga 2.40 1.66 -0.67; O 2.99 -0.09 -0.36; O 1.36 -2.75 -0.10; In 2.16 -1.58 -1.62; In -0.91 3.08 -0.92; O -3.22 -0.36 1.11; Ga 0.10 0.46 -3.42; O -1.07 2.61 2.06", "imaginary_wavenumber_cm⁻¹": 73}, "end": {"hydrogen_is": "a hydroxyl", "hydrogen": [{"nearest_O_Å": 0.98, "next_O_Å": 2.12, "between_those_O_Å": 3.02, "nearest_O's_metals": "Ga at 1.94 Å (4 O), Ga at 2.08 Å (5 O), In at 2.27 Å (6 O)", "Bader_charge_e": 0.61}]}, "end_over_the_start_eV": {"r²SCAN": 0.28, "HSE06": 0.32, "DD-PBE0": 0.32, "HISS": 0.33}, "barrier_eV": {"r²SCAN": 0.62, "HSE06": 0.66, "DD-PBE0": 0.68, "HISS": 0.73}, "barrier's_range_across_methods": {"eV": 0.11, "percent_of_their_mean": 16}, "zero-point_change_eV": 0.0, "rates": {"100 °C": {"prefactor_THz": 2.4, "log10_of_the_rate_per_second": {"r²SCAN": 4.1, "HSE06": 3.4, "DD-PBE0": 3.3, "HISS": 2.6}, "range_in_decades": 1.5, "H's_rate_over_D's": 1.0}, "250 °C": {"prefactor_THz": 2.4, "log10_of_the_rate_per_second": {"r²SCAN": 6.4, "HSE06": 6.0, "DD-PBE0": 5.9, "HISS": 5.4}, "range_in_decades": 1.1, "H's_rate_over_D's": 1.0}, "400 °C": {"prefactor_THz": 2.3, "log10_of_the_rate_per_second": {"r²SCAN": 7.7, "HSE06": 7.4, "DD-PBE0": 7.3, "HISS": 6.9}, "range_in_decades": 0.8, "H's_rate_over_D's": 1.1}}}, {"hop": "the proton moves to another O", "saddles_on_the_way": 1, "H_moves_Å": [1.22], "film's_change": {"furthest_move": "O by 0.27 Å"}, "saddle": {"its_unstable_mode_moves_most": "H", "hydrogen": [{"nearest_O_Å": 1.217, "next_O_Å": 1.32, "between_those_O_Å": 2.54, "nearest_O's_metals": "Ga at 2.02 Å (5 O), Ga at 2.13 Å (5 O), In at 2.15 Å (6 O)", "Bader_charge_e": 0.61}], "atoms_within_3.5_Å_of_the_moving_H_xyz": "H 0.00 0.00 0.00; O -0.86 0.63 0.58; O 0.89 -0.64 -0.74; O -0.27 -1.42 2.04; Ga 0.74 -0.05 -2.45; In -0.17 2.60 0.06; In -1.81 -1.85 0.57; O -2.41 -0.64 -1.00; Ga -1.06 0.21 2.54; O 1.64 2.04 1.00; O 0.58 2.03 -1.94; Ga -2.78 1.03 -0.27; Ga 3.09 1.16 0.33; O -1.98 2.41 -1.20; O -0.83 -3.28 -0.66; In 2.73 -2.07 -0.51; O -2.77 -0.61 2.04", "imaginary_wavenumber_cm⁻¹": 1178}, "end": {"hydrogen_is": "a hydroxyl", "hydrogen": [{"nearest_O_Å": 0.992, "next_O_Å": 2.0, "between_those_O_Å": 2.98, "nearest_O's_metals": "Ga at 2.03 Å (5 O), Ga at 2.11 Å (5 O), In at 2.16 Å (6 O)", "Bader_charge_e": 0.62}]}, "end_over_the_start_eV": {"r²SCAN": 0.53, "HSE06": 0.58, "DD-PBE0": 0.6, "HISS": 0.65}, "barrier_eV": {"r²SCAN": 0.76, "HSE06": 0.86, "DD-PBE0": 0.91, "HISS": 1.04}, "barrier's_range_across_methods": {"eV": 0.29, "percent_of_their_mean": 32}, "zero-point_change_eV": -0.15, "rates": {"100 °C": {"prefactor_THz": 870.0, "log10_of_the_rate_per_second": {"r²SCAN": 4.7, "HSE06": 3.3, "DD-PBE0": 2.7, "HISS": 0.8}, "range_in_decades": 3.9, "H's_rate_over_D's": 4.2}, "250 °C": {"prefactor_THz": 200.0, "log10_of_the_rate_per_second": {"r²SCAN": 7.0, "HSE06": 6.0, "DD-PBE0": 5.6, "HISS": 4.2}, "range_in_decades": 2.8, "H's_rate_over_D's": 3.0}, "400 °C": {"prefactor_THz": 97.0, "log10_of_the_rate_per_second": {"r²SCAN": 8.3, "HSE06": 7.5, "DD-PBE0": 7.2, "HISS": 6.2}, "range_in_decades": 2.1, "H's_rate_over_D's": 2.4}}}, {"hop": "the proton moves to another O", "saddles_on_the_way": 1, "H_moves_Å": [2.2], "film's_change": {"furthest_move": "In by 1.40 Å", "move_over_0.5_Å": "1 In", "bonds_broken": "2 In–O and 1 Ga–O", "bonds_made": "1 In–O"}, "saddle": {"its_unstable_mode_moves_most": "H", "hydrogen": [{"nearest_O_Å": 1.173, "next_O_Å": 1.29, "between_those_O_Å": 2.45, "nearest_O's_metals": "Ga at 1.87 Å (4 O), In at 2.20 Å (5 O), In at 2.43 Å (5 O)", "Bader_charge_e": 0.6}], "atoms_within_3.5_Å_of_the_moving_H_xyz": "H 0.00 0.00 0.00; O -0.80 -0.86 0.07; O 0.97 0.82 -0.22; Ga -1.19 -0.57 -1.74; Ga 1.13 0.98 1.62; O -1.44 1.97 -0.79; O 1.74 -0.80 1.78; Ga 0.25 2.15 -1.55; In 1.03 -2.38 0.60; O 0.13 0.25 -2.67; O 1.45 -1.99 -1.41; O -0.39 1.80 2.18; In 2.23 -0.02 -1.92; In -2.61 -1.37 1.21; In -2.19 2.45 1.20", "imaginary_wavenumber_cm⁻¹": 748}, "end": {"hydrogen_is": "a hydroxyl", "hydrogen": [{"nearest_O_Å": 1.001, "next_O_Å": 1.67, "between_those_O_Å": 2.66, "nearest_O's_metals": "Ga at 1.90 Å (4 O), Ga at 2.09 Å (6 O), In at 2.33 Å (6 O)", "Bader_charge_e": 0.6}]}, "end_over_the_start_eV": {"r²SCAN": 0.56, "HSE06": 0.52, "DD-PBE0": 0.5, "HISS": 0.45}, "barrier_eV": {"r²SCAN": 0.76, "HSE06": 0.73, "DD-PBE0": 0.73, "HISS": 0.7}, "barrier's_range_across_methods": {"eV": 0.06, "percent_of_their_mean": 9}, "zero-point_change_eV": -0.06, "rates": {"100 °C": {"prefactor_THz": 54.0, "log10_of_the_rate_per_second": {"r²SCAN": 3.5, "HSE06": 3.8, "DD-PBE0": 3.9, "HISS": 4.3}, "range_in_decades": 0.8, "H's_rate_over_D's": 3.8}, "250 °C": {"prefactor_THz": 24.0, "log10_of_the_rate_per_second": {"r²SCAN": 6.1, "HSE06": 6.3, "DD-PBE0": 6.4, "HISS": 6.7}, "range_in_decades": 0.6, "H's_rate_over_D's": 2.7}, "400 °C": {"prefactor_THz": 15.0, "log10_of_the_rate_per_second": {"r²SCAN": 7.5, "HSE06": 7.7, "DD-PBE0": 7.7, "HISS": 8.0}, "range_in_decades": 0.5, "H's_rate_over_D's": 2.2}}}], "notes": ["At the start, relaxing in HSE06 led to another structure, with a move of 0.9 Å, so that has no value."]}, {"charge": "−1", "start": {"hydrogen_is": "H on metal", "hydrogen": [{"nearest_O_Å": 2.323, "its_metals": "Ga at 1.62 Å (5 O), In at 2.07 Å (5 O)", "Bader_charge_e": -0.48}]}, "search": "22 relaxations at neighbouring places, 13 NEBs and 17 saddles", "ionising": "It can give electrons to the conduction band, as it becomes a hydroxyl. In r²SCAN the lowest such way found has its top 1.24 eV over the start. That is only an upper bound, and has no rate, since the band lies well over its true edge at this k-point.", "hops": [{"hop": "H moves among the metals", "saddles_on_the_way": 2, "H_moves_Å": [3.61], "film's_change": {"furthest_move": "O by 0.84 Å", "move_over_0.5_Å": "3 O", "bonds_broken": "2 In–O and 1 Ga–O"}, "saddle": {"its_unstable_mode_moves_most": "H", "hydrogen": [{"nearest_O_Å": 2.085, "its_metals": "Ga at 1.70 Å (4 O), In at 1.70 Å (5 O)", "Bader_charge_e": -0.41}], "atoms_within_3.5_Å_of_the_moving_H_xyz": "H 0.00 0.00 0.00; Ga 0.25 -1.12 1.25; In -0.57 1.26 -0.98; O 1.90 -0.17 0.85; O -1.68 -1.13 0.93; O -1.45 -0.18 -2.23; O 0.51 2.62 0.29; O 0.51 -2.77 0.46; Ga 1.91 1.69 1.29; Ga -2.34 0.47 1.58; O 1.40 1.27 -2.33; O -2.63 1.61 0.07; O -1.23 1.39 2.72; O 0.20 -1.16 3.12", "imaginary_wavenumber_cm⁻¹": 315}, "end": {"hydrogen_is": "H on metal", "hydrogen": [{"nearest_O_Å": 2.272, "its_metals": "In at 1.75 Å (5 O), In at 2.31 Å (5 O)", "Bader_charge_e": -0.37}]}, "end_over_the_start_eV": {"r²SCAN": 0.31, "HSE06": 0.22, "DD-PBE0": 0.19, "HISS": 0.11, "HSE06, relaxed": 0.21}, "barrier_eV": {"r²SCAN": 0.81, "HSE06": 0.77, "DD-PBE0": 0.76, "HISS": 0.68, "HSE06, relaxed": 0.78}, "barrier's_range_across_methods": {"eV": 0.14, "percent_of_their_mean": 18}, "zero-point_change_eV": 0.0, "rates": {"100 °C": {"prefactor_THz": 7.2, "log10_of_the_rate_per_second": {"r²SCAN": 1.9, "HSE06": 2.5, "DD-PBE0": 2.6, "HISS": 3.7, "HSE06, relaxed": 2.4}, "range_in_decades": 1.9, "H's_rate_over_D's": 1.3}, "250 °C": {"prefactor_THz": 8.1, "log10_of_the_rate_per_second": {"r²SCAN": 5.1, "HSE06": 5.5, "DD-PBE0": 5.6, "HISS": 6.4, "HSE06, relaxed": 5.4}, "range_in_decades": 1.3, "H's_rate_over_D's": 1.3}, "400 °C": {"prefactor_THz": 8.7, "log10_of_the_rate_per_second": {"r²SCAN": 6.8, "HSE06": 7.2, "DD-PBE0": 7.3, "HISS": 7.9, "HSE06, relaxed": 7.1}, "range_in_decades": 1.0, "H's_rate_over_D's": 1.3}}}, {"hop": "H moves among the metals", "saddles_on_the_way": 1, "H_moves_Å": [2.21], "film's_change": {"furthest_move": "O by 0.72 Å", "move_over_0.5_Å": "2 O and 1 Ga", "bonds_broken": "1 In–O and 2 Ga–O"}, "saddle": {"its_unstable_mode_moves_most": "H", "hydrogen": [{"nearest_O_Å": 2.177, "its_metals": "Ga at 1.75 Å (5 O)", "Bader_charge_e": -0.51}], "atoms_within_3.5_Å_of_the_moving_H_xyz": "H 0.00 0.00 0.00; Ga 0.25 1.66 -0.50; O 1.14 0.34 -1.82; O -1.19 -1.11 1.66; Ga 2.27 -0.39 -0.35; Ga -1.83 -1.59 0.03; O -0.61 2.15 1.11; O 2.06 1.58 0.36; Ga -1.37 0.73 2.13; In 0.12 -1.33 -2.52; O -2.35 -0.64 -1.50; O -0.63 -2.63 -0.95; In 0.74 -1.53 2.33; O 0.33 0.51 3.01; O 2.53 -1.20 1.29; O -1.76 2.14 -1.37; O -3.03 0.69 1.05; O 2.08 -2.33 -1.18; Ga -2.13 0.82 -2.61; In 1.24 2.27 2.32", "imaginary_wavenumber_cm⁻¹": 264}, "end": {"hydrogen_is": "H on metal", "hydrogen": [{"nearest_O_Å": 2.214, "its_metals": "Ga at 1.54 Å (3 O), In at 2.44 Å (5 O)", "Bader_charge_e": -0.42}]}, "end_over_the_start_eV": {"r²SCAN": 0.73, "HSE06": 0.57, "DD-PBE0": 0.53, "HISS": 0.36, "HSE06, relaxed": 0.58}, "barrier_eV": {"r²SCAN": 0.9, "HSE06": 0.88, "DD-PBE0": 0.88, "HISS": 0.95, "HSE06, relaxed": 0.88}, "barrier's_range_across_methods": {"eV": 0.07, "percent_of_their_mean": 8}, "zero-point_change_eV": -0.05, "rates": {"100 °C": {"prefactor_THz": 21.0, "log10_of_the_rate_per_second": {"r²SCAN": 1.1, "HSE06": 1.5, "DD-PBE0": 1.4, "HISS": 0.5, "HSE06, relaxed": 1.4}, "range_in_decades": 0.9, "H's_rate_over_D's": 1.7}, "250 °C": {"prefactor_THz": 15.0, "log10_of_the_rate_per_second": {"r²SCAN": 4.5, "HSE06": 4.7, "DD-PBE0": 4.7, "HISS": 4.1, "HSE06, relaxed": 4.7}, "range_in_decades": 0.7, "H's_rate_over_D's": 1.5}, "400 °C": {"prefactor_THz": 13.0, "log10_of_the_rate_per_second": {"r²SCAN": 6.3, "HSE06": 6.5, "DD-PBE0": 6.5, "HISS": 6.0, "HSE06, relaxed": 6.5}, "range_in_decades": 0.5, "H's_rate_over_D's": 1.3}}}]}], "note_on_the_runs": "A run of rough relaxations has up to four, with the time of all and the steps of the longest.", "run_times": ["rough r²SCAN relaxations of a search, in our DFT code, 11 runs (181 atoms): 126 to 506 s each on 8 vCPUs (AMD EPYC).", "rough r²SCAN bands, with their saddles and descents, in our DFT code, 27 runs (181 atoms): 406 to 1,698 s each on 8 vCPUs (AMD EPYC).", "r²SCAN saddle search and single point, in our DFT code, 6 runs (181 atoms): 195 to 530 s each on 8 vCPUs (AMD EPYC, Intel Xeon).", "single points in HSE06, DD-PBE0, HISS, with the search for lower states, in our DFT code, 9 runs (181 atoms): 38 to 48 s each on one H200.", "HSE06 saddle search and single point, in our DFT code, 4 runs (181 atoms): 26 to 30 s each on one H200.", "r²SCAN relaxation and single point, in our DFT code, 5 runs (181 atoms): 175 to 294 s each on 8 vCPUs (AMD EPYC, Intel Xeon).", "HSE06 relaxation and single point, in our DFT code, 5 runs (181 atoms): 20 to 24 s each on one H200.", "the whole cell's rough r²SCAN force constants, by finite differences, in our DFT code, 7 runs (181 atoms): 187 to 216 s each on one H200.", "single points in HSE06, DD-PBE0, HISS, with the search for lower states, in our DFT code (181 atoms): 2,672 s on 16 vCPUs (Intel Xeon).", "HSE06 saddle search and single point, in our DFT code (181 atoms): 979 s on 16 vCPUs (AMD EPYC).", "the whole cell's rough r²SCAN force constants, by finite differences, in our DFT code (181 atoms): 235 s on one H100.", "single points in r²SCAN, HSE06, DD-PBE0, HISS, with the search for lower states, in our DFT code, 2 runs (181 atoms): 45 to 51 s each on one H100."]}